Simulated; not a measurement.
{"material": "amorphous Ta₇₂W₂₈ oxide", "nominal_atomic_percent": {"O": 72.53, "Ta": 19.78, "W": 7.69}, "how_its_cells_were_made": "The learned potential PET-MAD-S 1.6 cooled 6 melts of about 101 atoms (starting temperature 4200 to 4500 K) at 91 to 98 K/ps, with its pressure corrected to DFT's, to 45% of their starting temperature, and then to 300 K in a few ps. VASP, in r²SCAN+rVV10 without spin, then relaxed each glass's atoms and volume at 0 K. Springs kept the hot anions from pairing. So fast a quench leaves more disorder than a real glass has, and the composition may really crystallise or unmix.", "cell": "Number 1 of 6. One cell's values scatter about the glass's.", "atoms_in_the_cell": {"O": 74, "Ta": 20, "W": 8}, "structure": {"method": "A learned potential's quench, last relaxed in r²SCAN+rVV10 by our DFT code.", "cubic_cell_side_angstrom": 11.523, "positions_angstrom": {"O": [[0.76, 8.58, 2.03], [1.77, 6.86, 4.09], [11.15, 7.04, 11.41], [4.26, 9.06, 6.57], [11.2, 4.75, 9.74], [1.3, 4.08, 4.26], [2.11, 6.16, 11.04], [7.91, 4.44, 1.37], [11.1, 11.24, 6.06], [3.9, 1.6, 6.78], [3.14, 0.61, 9.28], [4.57, 5.3, 10.33], [4.17, 5.42, 4.16], [10.54, 2.31, 5.55], [3.14, 9.68, 1.75], [1.04, 5.29, 1.87], [6.63, 10.0, 4.15], [3.45, 1.87, 0.84], [1.87, 0.4, 2.38], [6.88, 9.44, 9.39], [8.05, 2.12, 3.25], [7.97, 1.92, 6.79], [3.89, 9.54, 9.3], [6.68, 9.14, 6.8], [5.83, 3.76, 5.78], [8.57, 0.16, 5.0], [9.2, 4.14, 7.69], [6.52, 5.04, 8.27], [8.38, 6.82, 0.27], [5.27, 7.36, 8.5], [10.33, 4.42, 0.72], [1.52, 3.64, 11.32], [1.03, 2.56, 8.96], [1.57, 9.68, 4.43], [5.47, 1.09, 2.16], [4.23, 7.97, 11.41], [10.34, 5.89, 5.12], [8.82, 8.27, 4.36], [9.62, 8.8, 1.72], [4.22, 11.04, 0.09], [3.75, 2.64, 3.54], [5.41, 11.22, 7.89], [3.84, 2.94, 9.52], [3.73, 5.02, 7.59], [8.37, 1.93, 0.71], [7.87, 2.97, 9.63], [1.4, 9.31, 11.07], [5.9, 1.11, 4.82], [3.11, 6.94, 2.04], [5.98, 3.05, 0.2], [7.89, 11.08, 2.33], [7.67, 5.98, 3.42], [3.62, 4.52, 1.59], [5.99, 3.9, 2.97], [4.14, 8.49, 4.04], [6.34, 7.0, 5.19], [7.86, 4.92, 5.62], [8.24, 0.2, 10.4], [0.28, 4.35, 6.84], [10.86, 2.1, 1.53], [9.0, 10.86, 7.81], [5.7, 6.04, 0.97], [5.81, 1.05, 10.04], [9.68, 9.26, 10.2], [1.27, 0.8, 11.3], [8.7, 7.21, 6.88], [10.0, 3.92, 3.47], [1.95, 1.11, 5.05], [10.79, 10.72, 0.52], [5.75, 2.78, 8.11], [10.26, 1.74, 8.2], [11.03, 11.48, 3.19], [6.96, 8.12, 2.1], [3.94, 11.31, 3.81]], "Ta": [[8.2, 9.23, 2.8], [3.89, 1.36, 4.85], [3.26, 9.51, 11.08], [10.97, 3.61, 8.32], [5.98, 5.05, 4.46], [9.63, 0.92, 6.66], [2.45, 8.46, 3.2], [7.4, 3.7, 7.16], [3.72, 0.13, 1.85], [5.65, 8.76, 5.2], [2.4, 5.33, 3.2], [0.21, 0.51, 1.36], [4.84, 2.96, 1.74], [0.36, 5.26, 0.03], [9.34, 3.27, 1.83], [2.16, 2.2, 10.38], [0.7, 11.32, 4.6], [3.75, 6.19, 0.34], [11.24, 8.79, 0.55], [11.14, 4.06, 5.02]], "W": [[8.47, 10.26, 9.42], [5.3, 9.02, 8.12], [4.62, 1.16, 8.44], [7.33, 0.61, 3.8], [4.82, 4.46, 8.76], [7.38, 6.2, 1.5], [7.21, 1.93, 10.83], [8.68, 6.64, 5.28]]}}, "density": {"method": "The volume that VASP's r²SCAN+rVV10 gave after the learned potential's quench.", "known_error": "It was 4% from the measured density (root mean square) in 45 oxide glasses and dense films.", "g_per_cm3": 6.81}, "thermal_conductivity": {"method": "Calculated by the harmonic theory of Allen and Feldman, in r²SCAN+rVV10 without spin, by our plane-wave PAW DFT code. That relaxed the cell's atoms again at its volume, to 0.003 eV/Å, and found its force constants by perturbation theory, at 500 eV and Γ. They were interpolated to 4×4×4 wavevectors, with the long-ranged forces of the Born charges. A mode's diffusivity sums its couplings to the others by the heat flux, and we gave that sum's delta function a Gaussian's standard deviation of 1.1 meV, which is four spacings of the lower half of the modes. The modes have Bose–Einstein statistics, and the structure is frozen at every temperature. Anharmonicity, the long free paths of sound waves, any electrons' heat and a film's interfaces are left out.", "known_error": "It usually reads low, and it failed its check on films. For about 55 bulk oxide glasses at room temperature, it gave a median 0.8 of the measured value, and 0.65 to 1.1 for eight in ten. About a quarter of those were measured as diffusivities, which we multiplied by our own heat capacities. For 19 oxide and nitride films the median was 0.8 too, but that range was 0.5 to 1.6, and it predicted the changes between one laboratory's films no better than assuming none. In–Zn and In–Ga–Zn oxides read 0.45 to 0.75, and no oxide of Hf or Zr could be checked. Other temperatures are nearly unchecked, and the cold values can be much lower still, as Si₃N₄'s was at 100 K.", "at_300_k_w_per_m_k": 0.568, "along_x_y_and_z_at_300_k_w_per_m_k": [0.579, 0.565, 0.56], "by_temperature_w_per_m_k": {"100 K": 0.316, "150 K": 0.415, "200 K": 0.483, "250 K": 0.532, "300 K": 0.568, "400 K": 0.616, "500 K": 0.645, "600 K": 0.663}}, "dielectric_response": {"method": "Perturbation theory in r²SCAN+rVV10 by our DFT code, on a shifted 2×2×2 mesh, with the ions' part from the harmonic modes at Γ. One soft mode can dominate that part in a cell.", "known_error": "These weren't themselves checked against measurements. In 356 oxide cells both constants were a median 2% above those of a method in VASP, whose static constant erred by about 25% against measured oxides. That one was 1.6 to 1.8 times too high for five of nine films with much La or Zr, and only 0.4 to 0.6 of the four highest measured constants, those of Nb₂O₅, SrTa₂O₆, LaLuO₃ and a bismuth borate.", "electronic_dielectric_constant": 4.02, "static_dielectric_constant": 18.0, "mean_born_charges_e": {"O": -2.35, "Ta": 6.44, "W": 5.64}}, "run_times": ["r²SCAN+rVV10 relaxation, perturbation theory with a field and Allen–Feldman sums in our DFT code (102 atoms): 786 s on 16 vCPUs (Intel Xeon)."]}